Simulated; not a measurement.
{"formula": "C8H10Cl6Mo2O5S", "space_group": "P-1", "property": "electric field gradients and quadrupole couplings", "method": {"name": "r²SCAN+rVV10", "program": "dft", "known_error": "In our tests on 74 crystals, 83 quadrupole couplings of various elements lay typically 10% from the measured ones, and within 25% four times in five, though small ones can be far off."}, "notes": ["The gradients are for atoms at rest. Vzz is the tensor's principal value of largest size. A coupling is the size of eQVzz/h, for the isotope's tabulated quadrupole moment Q (Stone, IAEA, INDC(NDS)-0833, 2021). A site's number counts its element's sites in the structure's order.", "Our tests had no ²H. Where water or a CH₃, NH₃ or NH₄ group turns, a measured coupling is an average, and can be far smaller."], "caution": "Some of these results are doubtful; see the notes after them.", "values": {"sites": {"Mo1": {"Vzz_1e21_V_per_m2": 4.16, "asymmetry": 0.25, "isotope": "95Mo", "quadrupole_coupling_size_MHz": 2.21, "highest_NQR_line_MHz": 0.656}, "Mo2": {"Vzz_1e21_V_per_m2": 8.1, "asymmetry": 0.21, "isotope": "95Mo", "quadrupole_coupling_size_MHz": 4.31, "highest_NQR_line_MHz": 1.28}, "H1": {"Vzz_1e21_V_per_m2": 2.81, "asymmetry": 0.06, "isotope": "2H", "quadrupole_coupling_size_MHz": 0.194, "highest_NQR_line_MHz": 0.149}, "H2": {"Vzz_1e21_V_per_m2": 2.77, "asymmetry": 0.1, "isotope": "2H", "quadrupole_coupling_size_MHz": 0.192, "highest_NQR_line_MHz": 0.149}, "H3": {"Vzz_1e21_V_per_m2": 2.85, "asymmetry": 0.06, "isotope": "2H", "quadrupole_coupling_size_MHz": 0.197, "highest_NQR_line_MHz": 0.151}, "H4": {"Vzz_1e21_V_per_m2": 2.75, "asymmetry": 0.1, "isotope": "2H", "quadrupole_coupling_size_MHz": 0.19, "highest_NQR_line_MHz": 0.147}, "H5": {"Vzz_1e21_V_per_m2": 2.74, "asymmetry": 0.11, "isotope": "2H", "quadrupole_coupling_size_MHz": 0.189, "highest_NQR_line_MHz": 0.147}, "H6": {"Vzz_1e21_V_per_m2": 2.77, "asymmetry": 0.04, "isotope": "2H", "quadrupole_coupling_size_MHz": 0.192, "highest_NQR_line_MHz": 0.146}, "H7": {"Vzz_1e21_V_per_m2": 2.83, "asymmetry": 0.06, "isotope": "2H", "quadrupole_coupling_size_MHz": 0.195, "highest_NQR_line_MHz": 0.15}, "H8": {"Vzz_1e21_V_per_m2": 2.83, "asymmetry": 0.07, "isotope": "2H", "quadrupole_coupling_size_MHz": 0.195, "highest_NQR_line_MHz": 0.15}, "H9": {"Vzz_1e21_V_per_m2": 2.81, "asymmetry": 0.05, "isotope": "2H", "quadrupole_coupling_size_MHz": 0.194, "highest_NQR_line_MHz": 0.148}, "H10": {"Vzz_1e21_V_per_m2": 2.75, "asymmetry": 0.03, "isotope": "2H", "quadrupole_coupling_size_MHz": 0.19, "highest_NQR_line_MHz": 0.144}, "C1": {"Vzz_1e21_V_per_m2": 3.38, "asymmetry": 0.33}, "C2": {"Vzz_1e21_V_per_m2": -2.14, "asymmetry": 0.98}, "C3": {"Vzz_1e21_V_per_m2": 6.39, "asymmetry": 0.05}, "C4": {"Vzz_1e21_V_per_m2": 2.82, "asymmetry": 0.05}, "C5": {"Vzz_1e21_V_per_m2": 3.02, "asymmetry": 0.32}, "C6": {"Vzz_1e21_V_per_m2": 3.94, "asymmetry": 0.09}, "C7": {"Vzz_1e21_V_per_m2": 0.97, "asymmetry": 0.43}, "C8": {"Vzz_1e21_V_per_m2": 2.9, "asymmetry": 0.03}, "O1": {"Vzz_1e21_V_per_m2": 12.4, "asymmetry": 0.23, "isotope": "17O", "quadrupole_coupling_size_MHz": 7.7, "highest_NQR_line_MHz": 2.29}, "O2": {"Vzz_1e21_V_per_m2": 13.0, "asymmetry": 0.21, "isotope": "17O", "quadrupole_coupling_size_MHz": 8.06, "highest_NQR_line_MHz": 2.4}, "O3": {"Vzz_1e21_V_per_m2": 16.5, "asymmetry": 0.82, "isotope": "17O", "quadrupole_coupling_size_MHz": 10.2, "highest_NQR_line_MHz": 2.78}, "O4": {"Vzz_1e21_V_per_m2": -5.22, "asymmetry": 0.06, "isotope": "17O", "quadrupole_coupling_size_MHz": 3.23, "highest_NQR_line_MHz": 0.968}, "O5": {"Vzz_1e21_V_per_m2": -4.39, "asymmetry": 0.09, "isotope": "17O", "quadrupole_coupling_size_MHz": 2.71, "highest_NQR_line_MHz": 0.813}, "S": {"Vzz_1e21_V_per_m2": -6.13, "asymmetry": 0.64, "isotope": "33S", "quadrupole_coupling_size_MHz": 10.3, "highest_NQR_line_MHz": 5.48}, "Cl1": {"Vzz_1e21_V_per_m2": 16.3, "asymmetry": 0.26, "Vzz_axis": "towards a neighbouring Mo", "isotope": "35Cl", "quadrupole_coupling_size_MHz": 32.2, "highest_NQR_line_MHz": 16.3}, "Cl2": {"Vzz_1e21_V_per_m2": 15.8, "asymmetry": 0.37, "Vzz_axis": "towards a neighbouring Mo", "isotope": "35Cl", "quadrupole_coupling_size_MHz": 31.2, "highest_NQR_line_MHz": 16.0}, "Cl3": {"Vzz_1e21_V_per_m2": -12.6, "asymmetry": 0.15, "Vzz_axis": "at 86° to its shortest bond (to Mo)", "isotope": "35Cl", "quadrupole_coupling_size_MHz": 24.9, "highest_NQR_line_MHz": 12.5}, "Cl4": {"Vzz_1e21_V_per_m2": -12.7, "asymmetry": 0.14, "Vzz_axis": "at 88° to its shortest bond (to Mo)", "isotope": "35Cl", "quadrupole_coupling_size_MHz": 25.1, "highest_NQR_line_MHz": 12.6}, "Cl5": {"Vzz_1e21_V_per_m2": 16.2, "asymmetry": 0.34, "Vzz_axis": "towards a neighbouring Mo", "isotope": "35Cl", "quadrupole_coupling_size_MHz": 32.1, "highest_NQR_line_MHz": 16.3}, "Cl6": {"Vzz_1e21_V_per_m2": 15.9, "asymmetry": 0.45, "Vzz_axis": "towards a neighbouring Mo", "isotope": "35Cl", "quadrupole_coupling_size_MHz": 31.5, "highest_NQR_line_MHz": 16.3}}}, "structure": {"cell": {"a": 8.688, "b": 8.715, "c": 12.265, "alpha": 79.44, "beta": 71.89, "gamma": 86.42}, "sites": [["Mo", "2i", 0.1053, 0.3365, 0.2445], ["Mo", "2i", 0.2972, 0.6324, 0.1676], ["H", "2i", 0.0647, 0.123, 0.6334], ["H", "2i", 0.1367, 0.0532, 0.9414], ["H", "2i", 0.2479, 0.056, 0.4489], ["H", "2i", 0.309, 0.12, 0.9699], ["H", "2i", 0.3294, 0.0766, 0.8291], ["H", "2i", 0.3204, 0.8675, 0.6617], ["H", "2i", 0.3767, 0.6664, 0.5283], ["H", "2i", 0.4421, 0.4036, 0.6553], ["H", "2i", 0.4872, 0.944, 0.69], ["H", "2i", 0.564, 0.2548, 0.2632], ["C", "2i", 0.1862, 0.1699, 0.597], ["C", "2i", 0.2432, 0.2683, 0.6531], ["C", "2i", 0.2485, 0.1192, 0.9048], ["C", "2i", 0.2898, 0.1331, 0.4936], ["C", "2i", 0.4002, 0.3285, 0.6092], ["C", "2i", 0.4468, 0.1926, 0.4463], ["C", "2i", 0.4431, 0.8443, 0.6663], ["C", "2i", 0.5005, 0.2896, 0.5062], ["O", "2i", 0.0357, 0.7503, 0.1815], ["O", "2i", 0.1127, 0.4969, 0.7626], ["O", "2i", 0.211, 0.2844, 0.8708], ["O", "2i", 0.2727, 0.2346, 0.241], ["O", "2i", 0.4635, 0.5332, 0.1738], ["S", "2i", 0.1202, 0.3273, 0.779], ["Cl", "2i", 0.0199, 0.8129, 0.8432], ["Cl", "2i", 0.0692, 0.787, 0.5787], ["Cl", "2i", 0.1447, 0.5147, 0.3648], ["Cl", "2i", 0.213, 0.4841, 0.0495], ["Cl", "2i", 0.3155, 0.8469, 0.2528], ["Cl", "2i", 0.3998, 0.798, 0.9894]], "relaxed_in": "r²SCAN+rVV10", "starting_structure": "a measured one from the Crystallography Open Database"}, "ground_state": {"method": "r²SCAN+rVV10", "program": "dft", "energy_above_hull_meV_per_atom": 192, "magnetic_order": "none"}, "notes_on_the_results": {"notes": ["By Löwdin's projections, Cl1's p orbital along the axis of Vzz holds 1.62 electrons, and the two across it 1.89 each on average; Cl5's p orbital along the axis of Vzz holds 1.62 electrons, and the two across it 1.89 each on average; Cl6's p orbital along the axis of Vzz holds 1.61 electrons, and the two across it 1.89 each on average. These counts move charge from anions to cations, so they compare only between sites with like neighbours, and to about 0.03 electron. In our tests such counts followed large changes of a gradient, but not always those of about 10%.", "Where the asymmetry is near 1, Vzz's sign and axis say little.", "The remaining notes are on the crystal's structure and ground state.", "In our tests on crystals of molecules, so narrow a gap in r²SCAN+rVV10 was typically 25 to 40% narrower than HSE06's."]}, "run_times": {"this_property": ["r²SCAN+rVV10 single point with electric field gradients (64 atoms, 60 k-points): 61 s on 16 vCPUs (Intel Xeon).", "r²SCAN+rVV10 single point (64 atoms, 60 k-points): 1.9 min on 16 vCPUs (Intel Xeon).", "Together these used 46 vCPU-minutes."]}}